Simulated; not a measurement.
{"formula": "ZnAl2Te3Se", "space_group": "P1", "property": "Seebeck coefficient against doping and temperature", "of": {"carriers": "electrons"}, "method": {"name": "Boltzmann equation at a constant relaxation time, on HSE06's bands with spin–orbit coupling, as our own script fitted them to its levels and r²SCAN's", "program": "The DFT code and BoltzTraP2 26.3.1", "known_error": "In our only tests with gaps over 1 eV in r²SCAN, on three oxides and TiCoSb, whose gaps reach 2.2 eV, it fell short of all 14 measured coefficients, typically by a third."}, "notes": ["BoltzTraP2 interpolated the bands from 593 k-points that symmetry leaves distinct, and misses further points near the edges by about 2 meV.", "Each mass is that of one parabolic band with as many electrons and the same conductivity or Seebeck coefficient.", "The values without an axis are for grains of all orientations side by side. In so low a symmetry the axes are the conductivity's principal ones, which are found anew at each doping and temperature.", "While one sign of carrier conducts, the coefficient depends on how the relaxation time changes with energy, and not on its length. The second set of values has scattering in proportion to the density of states, which in doped crystals missed measurements by more, nearly always falling short, and sometimes had the wrong sign.", "Doping only moves the Fermi level in the static crystal's bands, which is crude at 10²¹ per cm³. Phonon drag and polarons are left out, and whether the crystal can be so doped or so heated isn't calculated.", "The remaining notes are on the crystal's structure and ground state.", "The gap in r²SCAN+rVV10 is typically 20 to 30% too narrow, by our tests.", "With spin–orbit coupling a gap in r²SCAN+rVV10 is usually too narrow, so it needn't be nearer the real one than the gap without."], "values": {"net_doping_per_cm3": [1e+18, 1e+19, 1e+20, 1e+21], "seebeck_coefficient_microvolt_per_K": {"300 K": [-327, -158, -66, -39], "600 K": [-459, -272, -136, -73], "900 K": [-554, -361, -200, -104]}, "seebeck_coefficient_with_scattering_by_density_of_states_microvolt_per_K": {"300 K": [-258, -85, -13, -5], "600 K": [-356, -169, -39, -9], "900 K": [-427, -234, -76, -13]}, "seebeck_coefficient_by_axis_microvolt_per_K": {"best conducting": {"300 K": [-332, -164, -67, -35], "600 K": [-464, -277, -134, -68], "900 K": [-553, -360, -195, -98]}, "second": {"300 K": [-318, -148, -64, -40], "600 K": [-446, -260, -134, -76], "900 K": [-545, -353, -198, -112]}, "third": {"300 K": [-330, -162, -69, -45], "600 K": [-465, -279, -143, -78], "900 K": [-566, -374, -213, -104]}}, "conductivity_over_relaxation_time_1e18_per_ohm_m_s": {"300 K": [0.12, 1.1, 9.8, 63], "600 K": [0.11, 1.0, 9.1, 61], "900 K": [0.092, 0.91, 8.2, 59]}, "conductivity_over_relaxation_time_by_axis_1e18_per_ohm_m_s": {"best conducting": {"300 K": [0.16, 1.6, 15, 87], "600 K": [0.15, 1.5, 14, 85], "900 K": [0.14, 1.3, 12, 81]}, "second": {"300 K": [0.12, 1.1, 8.1, 56], "600 K": [0.099, 0.95, 7.6, 54], "900 K": [0.081, 0.8, 7.0, 52]}, "third": {"300 K": [0.07, 0.69, 6.2, 46], "600 K": [0.066, 0.65, 5.9, 46], "900 K": [0.06, 0.59, 5.5, 44]}}, "fermi_level_above_the_conduction_band_bottom_eV": {"300 K": [-0.03, 0.05, 0.21, 0.48], "600 K": [-0.13, 0.0, 0.18, 0.47], "900 K": [-0.26, -0.08, 0.14, 0.45]}, "conductivity_mass_in_electron_masses": {"300 K": [0.24, 0.25, 0.29, 0.45], "600 K": [0.26, 0.27, 0.31, 0.46], "900 K": [0.31, 0.31, 0.34, 0.48]}, "seebeck_mass_in_electron_masses": {"300 K": [0.27, 0.31, 0.49, 1.3], "600 K": [0.38, 0.41, 0.57, 1.3], "900 K": [0.53, 0.55, 0.69, 1.2]}, "highest_power_factor_over_relaxation_time_1e10_W_per_m_K2_s": {"300 K": 9.4, "600 K": 33, "900 K": 63}, "doping_at_that_power_factor_per_cm3": {"300 K": 1e+21, "600 K": 1e+21, "900 K": 1e+21}, "seebeck_coefficient_at_that_power_factor_microvolt_per_K": {"300 K": -39, "600 K": -73, "900 K": -104}, "with_a_coefficient_of_at_least_100_microvolt_per_K": {"highest_power_factor_over_relaxation_time_1e10_W_per_m_K2_s": {"300 K": 3.9, "600 K": 24}, "doping_at_that_power_factor_per_cm3": {"300 K": 4e+19, "600 K": 3e+20}, "seebeck_coefficient_at_that_power_factor_microvolt_per_K": {"300 K": -101, "600 K": -101}}, "gap_of_these_bands_eV": 2.23}, "structure": {"cell": {"a": 5.896, "b": 5.9, "c": 7.099, "alpha": 114.45, "beta": 113.51, "gamma": 90.85}, "sites": [["Zn", "1a", 0, 0, 0], ["Al", "1a", 0.247, 0.719, 0.4838], ["Al", "1a", 0.4812, 0.4803, 0.0031], ["Te", "1a", 0.0933, 0.5858, 0.7297], ["Te", "1a", 0.6203, 0.1213, 0.7288], ["Te", "1a", 0.8624, 0.8787, 0.2656], ["Se", "1a", 0.3747, 0.3641, 0.2517]], "relaxed_in": "r²SCAN+rVV10", "starting_structure": "a calculated one from the Open Quantum Materials Database"}, "ground_state": {"method": "r²SCAN+rVV10", "program": "dft", "energy_above_hull_meV_per_atom": 13, "magnetic_order": "none"}, "notes_on_the_results": {"notes": ["The bands are r²SCAN's, corrected by a fit to HSE06's own levels at 50 k-points. Near the edges the fit misses a point that is left out of it by about 4 meV, on average.", "The bands have a gap of 2.23 eV, against a gap of 1.88 eV in r²SCAN with spin–orbit coupling.", "Within 0.3 eV of their bottom, the conduction bands have minima at the zone-boundary point k = (0.5, 0.5, −0.5) (one valley), at Γ (one valley, 0.09 eV higher) and at the zone-boundary point k = (0, 0, 0.5) (one valley, 0.24 eV higher). Here k is in the reciprocal axes of the conventional cell. Valleys with a barrier of under 15 meV between them count as one.", "The highest power factor is sought among the dopings of 10¹⁷ to 10²¹ per cm³ that give the coefficient the carriers' own sign, and leave the Fermi level within 0.5 eV of the gap. At 300, 600 and 900 K it is still rising at one of those limits. At 300 and 600 K its coefficient is under 100 μV/K in size, so the carriers' own conduction of heat would leave a poor thermoelectric."]}, "run_times": {"this_property": ["r²SCAN single point (7 atoms, 4×4×4 k-mesh): 17 s on 4 vCPUs (AMD EPYC).", "r²SCAN single point (7 atoms, 240 k-points): 16 s on 16 vCPUs (AMD EPYC).", "r²SCAN single point with band energies (7 atoms, 4×4×4 k-mesh, bands at 196 k-points): 27 s on 16 vCPUs (AMD EPYC).", "r²SCAN single point with band energies (7 atoms, 4×4×4 k-mesh, bands at 44 k-points): 28 s on 4 vCPUs (AMD EPYC).", "r²SCAN+SOC single point with band energies, 7 runs (7 atoms, 4×4×4 k-mesh): from 21 s (bands at 11 k-points) to 36 s (bands at 152 k-points) on 16 vCPUs, summing to 3.3 min.", "Gaussian-process model of a hybrid's correction to the bands, 3 runs: 2 to 4 s each on 4 vCPUs (AMD EPYC), summing to 9 s.", "HSE06+SOC single point with band energies, 2 runs (7 atoms, 3×3×3 k-mesh, light settings): 1.9 min (bands at 20 k-points) and 2.3 min (bands at 16 k-points) on 16 vCPUs.", "BoltzTraP2, band interpolation and Boltzmann transport (7 atoms, 16 bands, 593 irreducible k-points): 17 s on 4 vCPUs (AMD EPYC).", "BoltzTraP2, band interpolation and search for valleys (7 atoms, 16 bands, 593 irreducible k-points): 11 s on 4 vCPUs (AMD EPYC).", "Together these used 2.3 vCPU-hours."]}}